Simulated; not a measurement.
{"formula": "TaWIr2", "space_group": "Pmma", "property": "Mössbauer parameters", "of": {"nucleus": "193Ir"}, "method": {"name": "r²SCAN", "program": "dft", "known_error": "These runs use's own PAW data, which differ from the ground state's."}, "notes": ["Spin–orbit coupling is left out, which can move the gradients at and beside Ta, W and Ir. In our tests it moved some heavy elements' by next to nothing, and Bi's in Bi₂Se₃ by over half."], "values": {"sites": {"Ir1": {"isomer_shift_mm_per_s": 0.88, "quadrupole_splitting_mm_per_s": -0.93, "Vzz_1e21_V_per_m2": -6.03, "asymmetry": 0.09, "Vzz_axis": "along b"}, "Ir2": {"isomer_shift_mm_per_s": 0.77, "quadrupole_splitting_mm_per_s": -0.39, "Vzz_1e21_V_per_m2": -2.42, "asymmetry": 0.53, "Vzz_axis": "along b"}}, "mean_isomer_shift_mm_per_s": 0.82}, "structure": {"cell": {"a": 3.95, "b": 3.893, "c": 7.997}, "sites": [["Ta", "2e", 0.25, 0, 0.1335], ["W", "2e", 0.25, 0, 0.6149], ["Ir", "2f", 0.25, 0.5, 0.3786], ["Ir", "2f", 0.25, 0.5, 0.8721]], "relaxed_in": "r²SCAN", "starting_structure": "a calculated one from the Alexandria database"}, "ground_state": {"method": "r²SCAN", "program": "dft", "energy_above_hull_meV_per_atom": 51, "magnetic_order": "none"}, "notes_on_the_results": {"notes": ["The parameters are for atoms at rest. Velocities are for the γ ray of 73 keV. The splitting has the sign of eQVzz, for the ground level's tabulated quadrupole moment Q of +751 mb (Stone, IAEA, INDC(NDS)-0833, 2021). A site's number counts its element's sites in the structure's order.", "By Löwdin's projections in the DFT code, Ir1's d orbitals hold 7.88 electrons, and dxy + dx²−y² − (dxz + dyz)/2 − dz² is +0.03, with z along the axis of Vzz; Ir2's d orbitals hold 7.90 electrons, and dxy + dx²−y² − (dxz + dyz)/2 − dz² is +0.01, with z along the axis of Vzz. These counts move charge from anions to cations, so they compare only between sites with like neighbours, and to about 0.03 electron. A positive imbalance makes Vzz more positive, but uneven p orbitals, which aren't counted, often outweigh it.", "The isomer shift is against Ir metal, from the density at the nucleus by a straight line that is fitted to the measured shifts of 7 sites. So few sites make the known error itself unsure, and five of them are complex ions, which we calculated in salts of our own choice."]}, "run_times": {"this_property": ["r²SCAN single point with electric field gradients (8 atoms, 3,150 k-points): 2.4 min on 4 vCPUs (Intel Xeon).", "r²SCAN single point with electric field gradients on a coarser k-mesh as a check (8 atoms, 1,408 k-points): 89 s on 4 vCPUs (Intel Xeon).", "r²SCAN single point (8 atoms, 700 k-points): 32 s on 4 vCPUs (AMD EPYC).", "Together these used 18 vCPU-minutes."]}}